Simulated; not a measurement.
{"formula": "Nb6FeSn2", "space_group": "P-62m", "property": "electric field gradients and quadrupole couplings", "method": {"name": "r²SCAN", "program": "dft", "known_error": "In our tests on 74 crystals, none a known magnet or with a U, 83 quadrupole couplings lay typically 10% from the measured ones, but small ones can be far off, and in four salts with nearly degenerate d orbitals Fe's Mössbauer splittings were mostly 1.6 to 3 times too large."}, "notes": ["The gradients are for atoms at rest. Vzz is the tensor's principal value of largest size. A coupling is the size of eQVzz/h, for the isotope's tabulated quadrupole moment Q (Stone, IAEA, INDC(NDS)-0833, 2021). A site's number counts its element's sites in the structure's order.", "Spin–orbit coupling is left out, which can move the gradients at and beside Sn. In our tests it moved some heavy elements' by next to nothing, and Bi's in Bi₂Se₃ by over half.", "The remaining notes are on the crystal's structure and ground state.", "r²SCAN puts the magnetic metals Cr, Fe and Co too low in energy beside many of their compounds, so one that has been made can seem unstable, most of all where that element is among its competing phases.", "r²SCAN can give a metal moments that are too large, or that the real one lacks, and can choose the wrong order."], "caution": "Some of these results are doubtful; see the notes after them.", "structure": {"cell": {"a": 7.45, "c": 3.414}, "sites": [["Nb", "3f", 0.3904, 0, 0], ["Nb", "3g", 0.7572, 0, 0.5], ["Fe", "1a", 0, 0, 0], ["Sn", "2d", "1/3", "2/3", 0.5]], "relaxed_in": "r²SCAN", "starting_structure": "a calculated one from the Alexandria database"}, "values": {"sites": {"Nb1": {"Vzz_1e21_V_per_m2": 8.55, "asymmetry": 0.08, "Vzz_axis": "at right angles to c", "isotope": "93Nb", "quadrupole_coupling_size_MHz": 66.2, "highest_NQR_line_MHz": 11.0}, "Nb2": {"Vzz_1e21_V_per_m2": -2.79, "asymmetry": 0.08, "Vzz_axis": "along c", "isotope": "93Nb", "quadrupole_coupling_size_MHz": 21.6, "highest_NQR_line_MHz": 3.6}, "Fe": {"Vzz_1e21_V_per_m2": 3.34, "asymmetry": 0.0}, "Sn": {"Vzz_1e21_V_per_m2": 11.0, "asymmetry": 0.0}}}, "ground_state": {"method": "r²SCAN", "program": "dft", "energy_above_hull_meV_per_atom": 135, "magnetic_order": "antiferromagnetic"}, "notes_on_the_results": {"notes": ["By Löwdin's projections, Nb1's d orbitals hold 4.38 electrons, and dxy + dx²−y² − (dxz + dyz)/2 − dz² is +0.14, with z along the axis of Vzz; Nb2's d orbitals hold 4.29 electrons, and dxy + dx²−y² − (dxz + dyz)/2 − dz² is −0.08, with z along the axis of Vzz. These counts move charge from anions to cations, so they compare only between sites with like neighbours, and to about 0.03 electron. A positive imbalance makes Vzz more positive, but uneven p orbitals, which aren't counted, often outweigh it.", "At Fe and Sn, a coarser mesh of k-points may change the gradient by up to a quarter, or by 0.04 × 10²¹ V/m² where it is small.", "The gradients are those of the magnetic state, whose order, uneven filling of the orbitals or slight distortion can give a site a gradient or an asymmetry that the structure's symmetry forbids. Where it makes a site's atoms differ, the largest is given. Vzz runs from −2.79 to −2.35 at Nb2. An NQR line leaves out the hyperfine field of that order, which would split it."]}, "run_times": {"this_property": ["r²SCAN single point with electric field gradients, 2 runs (36 atoms, spin-polarised): 3.1 min (108 k-points) and 4.1 min (196 k-points) on 16 vCPUs (Intel Xeon).", "r²SCAN single point (36 atoms, 256 k-points, spin-polarised): 5.5 min on 16 vCPUs (Intel Xeon).", "Together these used 3.4 vCPU-hours."]}}